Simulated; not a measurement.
{"property": "capture of carriers at a defect's level", "host": "α-quartz SiO₂", "formula": "SiO2", "space_group": "P3_221", "defect": "C on a site of Si next to an interstitial Li", "symbol": "C_Si–Li_i", "level": "(0/-1)", "series": ["Capture at the levels of C_Si–Li_i in α-quartz SiO₂", "Capture at the (0/-1) level of C_Si in α-quartz SiO₂, alone and with a neighbouring defect", "Capture at the (0/-1) level of Li_i in α-quartz SiO₂, alone and with a neighbouring defect"], "method": "Every value is calculated by DFT, and not measured, in our plane-wave PAW DFT code. Each is under its method's name: the screened hybrid HSE06; DD-r²SCAN, which is r²SCAN with a share of 1/ε∞ = 0.417 of unscreened exact exchange; the middle-range hybrid HISS; or plain r²SCAN, whose gap is too narrow. The cell has 144 sites, on r²SCAN's lattice, with one mean-value k-point and smooth cutoffs centred on 510 eV (HSE06 and HISS) and 540 eV (DD-r²SCAN and r²SCAN). Each charge's start came from a search of many sites, shapes and spins in r²SCAN and HSE06, on an earlier build. HSE06 relaxed those starts. To find two states that a downhill path joins, one charge's structure is then given the other charge and relaxed. Each method relaxed both states at those spins, and followed each along the line through the minima, with closed shells kept unpolarised. Lower electronic states were searched for at both minima's structures, and not at the other points. The points take a looser SCF tolerance than the default, which moved a test's energy by under 0.2 meV. Where the carrier leaves its orbital on the defect, the difference of the two curves is extended as a straight line. Levels have Kumagai and Oba's correction (Phys. Rev. B 89, 195205), and count from that method's own band edges. The ions beyond the cell are added, as a second vibration that a point charge displaces, to the relaxation energies, Huang–Rhys factors, light, barriers and cross-sections. Cross-sections follow Alkauskas, Yan and Van de Walle (Phys. Rev. B 90, 075202), on each method's anharmonic curves. All take HSE06's electron–phonon coupling with the bands within 26 meV of the edge, uncorrected for the cell's charge, and a point charge's Sommerfeld factor at HSE06's harmonic mean mass. That analysis is by our own code. There is no spin–orbit coupling, dispersion term, vibrational entropy or narrowing of the gap by vibrations.", "lab_check": {"result": "This kind missed most of the marks that were set before it was compared with measurements. Only its levels passed. The figures are HSE06's, mostly for Si, Ge and GaN, and no gate oxide or silicon nitride was checked.", "levels": "Passed in HSE06 and DD-r²SCAN, and missed in the other two. 55 of 57 were found, and missed by 0.13 eV on average (10% of the gap), and by up to 0.67. DD-r²SCAN's missed by 0.13, HISS's by 0.18 and r²SCAN's by 0.28. Differences within a host missed by 0.14 eV, which is 90% of their mean size, though those over 0.2 eV had the right sign in 93% of pairs. The only three in oxides (Ga₂O₃ and ZnO) were all about 0.4 eV too shallow (34 to 71% of their depth). HSE06's gaps of GaN and AlN are 8% too narrow, and the other hybrids' 5 to 16% too wide. Oxides' gaps may be further off.", "relaxation_energies": "Missed. 20 were too large by 0.17 eV on average (53% of the measured mean), as an offset and not a factor, and the other hybrids' were larger still. In GaN about 0.07 eV of that comes from how the measured ones are defined. Changes within a host were good to 28%, and those over 0.1 eV had the right sign in 96% of pairs. Ten phonon energies were 37% too low, largely as they leave out the ions beyond the cell.", "light": "Missed. All 16 energies were too low, by 0.45 eV on average (17%; DD-r²SCAN's missed by 12% and HISS's by 11%) and by up to 1.3 in ZnO, though changes over 0.2 eV within a host all had the right sign. Ten widths in GaN were within 11% on average, but their order was unreliable.", "cross_sections": "Missed badly. 30 of 44 got a value. The 16 that release under three times their relaxation energy were off by a median factor of 10, and by up to 10⁵. The other 14 were off by a median factor of about 6,000, and by up to 10¹⁰ or more, nearly all too low, as were all 7 at attractive centres.", "barriers": "Missed. The cross-sections' own had a value for only 11, which missed by 0.02 eV on average, or as much as their size. Of the 16 classical barriers on the curves, 8 were under 0.1 eV, and the rest were 0.12 to 2.3 eV. So a high barrier or a small cross-section here doesn't show that the real capture is slow."}, "known_error": "A random sample, of 69 levels of 25 defects, was repeated in HSE06 in a cell about twice as large, at one k-point. In gaps over 2 eV the levels moved by 0.3% of the gap on average, the relaxation energies by 1.5% of their mean and the barriers by 5% of theirs. In narrower gaps those were 1.3%, 7% and 27%, the last mostly in a few cases. Cross-sections typically moved under twofold, but at worst by over 10⁵ (in Ge). By the later, fuller set of those repeats, about one in nine distances between the minima, and one in seven Huang–Rhys factors, moved by 10% or more. Searching 26 crossings in all coordinates changed their barriers by about 20% of their mean, and lowered 5 by over 0.1 eV. In a small cell, VASP's HSE06 repeated 172 sums of the two relaxation energies to 0.3% of their mean in the wider gaps, and to 0.5% in the narrower. In one more it ended in another electronic state, and was 55% higher. A barrier that rests on an extended curve is rough. Searching 61 defects again, with three times the random moves, found a lower state at 7 of their 183 stable charges (4%).", "definitions": "Q is the mass-weighted distance along the straight line from the higher charge's minimum (x = 0) to the lower's (x = 1). A charge's relaxation energy is its energy at the other's structure above its own minimum. Its phonon energy is from the cell's curvature along Q about that minimum, and its Huang–Rhys factor counts the phonons in its relaxation. A barrier on the curves is the least classical energy at which the two states meet, with the carrier at its band's edge. Tunnelling or a crossing off the line can make a real activation energy far lower, and a repulsive centre's field adds to it. Marcus's is (released − λ)²/4λ, for the mean relaxation energy λ, where the two are within twofold. A capture is inverted if it releases more than the final charge's relaxation energy. Light's energies are vertical ones, between the level and that band's edge. They're given where they lie in the gap and both charges keep the carrier on the defect, and don't show that it glows. A width is at half height, for a Gaussian. It takes one vibration along the line for all those in the cell, and so is narrower than they would give wherever soft and stiff ones both take part. A cross-section is for direct capture by many phonons alone, into one final structure, and is the coefficient over √(3kT/m), with the density-of-states mass. It leaves out capture through excited or hydrogen-like states, other vibrations, Auger capture and light, so a real one can be far larger. The carrier is taken to be in its band, though many oxides trap holes by themselves. A host's atom between the sites, with an empty site beside it, has sometimes just swung aside by about 1 Å, with its bonds whole. A small v is a vacancy.", "notes_with_values_in_HSE06_unless_they_name_another_method": ["Some of these results are doubtful; see the notes after them."], "band_gap_eV": {"HSE06": 7.82, "DD-r²SCAN": 10.58, "HISS": 8.97, "r²SCAN": 6.61}, "level_above_valence_band_eV": {"HSE06": 5.87, "DD-r²SCAN": 7.7, "HISS": 6.71, "r²SCAN": 4.88}, "distance_between_the_minima_u½Å": {"HSE06": 6.01, "DD-r²SCAN": 6.27, "HISS": 6.09, "r²SCAN": 5.87}, "longest_move_of_an_atom_Å": {"HSE06": 0.67, "DD-r²SCAN": 0.69, "HISS": 0.68, "r²SCAN": 0.65}, "part_of_each_relaxation_energy_from_ions_beyond_the_cell_eV": 0.33, "states": [{"charge": 0, "net_spin_μB": 1, "structure_in_HSE06": "One Li lies between the sites, with 4 O at 1.70 to 2.26 Å. One C lies between the sites, with 3 O at 1.32 to 1.40 Å. A 4-fold site of Si is empty, 2.06 Å from the Li and 1.04 Å from the C. Those two atoms are 2.87 Å apart.", "relaxation_energy_eV": {"HSE06": 3.17, "DD-r²SCAN": 3.45, "HISS": 3.47, "r²SCAN": 2.8}, "phonon_energy_meV": {"HSE06": 75, "DD-r²SCAN": 77, "HISS": 79, "r²SCAN": 69}, "Huang_Rhys_factor": {"HSE06": 40.0, "DD-r²SCAN": 43.0, "HISS": 43.0, "r²SCAN": 38.0}}, {"charge": -1, "net_spin_μB": 0, "structure_in_HSE06": "One Li lies between the sites, with 2 O at 1.71 to 1.73 Å. One C lies between the sites, with 2 O at 1.31 to 1.34 Å. A 4-fold site of Si is empty, 1.90 Å from the Li and 1.47 Å from the C. Those two atoms are 3.29 Å apart.", "relaxation_energy_eV": {"HSE06": 2.34, "DD-r²SCAN": 2.6, "HISS": 2.49, "r²SCAN": 2.28}, "phonon_energy_meV": {"HSE06": 29, "DD-r²SCAN": 29, "HISS": 30, "r²SCAN": 29}, "Huang_Rhys_factor": {"HSE06": 72.0, "DD-r²SCAN": 81.0, "HISS": 75.0, "r²SCAN": 70.0}}], "electron_capture": {"reaction": "C_Si–Li_i(0) + e⁻ → C_Si–Li_i(-1)", "centre": "neutral", "energy_released_eV": {"HSE06": 1.95, "DD-r²SCAN": 2.88, "HISS": 2.26, "r²SCAN": 1.72}, "barrier_on_the_curves_eV": {"HSE06": 0.07, "DD-r²SCAN": 0.04, "HISS": 0.02}, "Marcus's_barrier_eV": {"HSE06": 0.06, "DD-r²SCAN": 0.0, "HISS": 0.04, "r²SCAN": 0.07}, "emitted_light_eV": {"DD-r²SCAN": 0.28}, "absorbed_light_that_frees_the_carrier_eV": {"HSE06": 5.12, "DD-r²SCAN": 6.33, "HISS": 5.74, "r²SCAN": 4.53}, "direct_multiphonon_cross_section_at_300_K_cm²": {"HSE06": 2.3e-15, "DD-r²SCAN": 4.3e-15, "HISS": 6.4e-15, "r²SCAN": 2.6e-16}, "its_range_among_the_hybrids_in_decades": 0.4, "in_HSE06": {"coupling_eV_per_u½Å": 0.012, "coupling_taken_at": "C_Si–Li_i(-1)", "Sommerfeld_factor_at_300_K": 1.0, "coefficient_at_300_K_cm³_per_s": 3.8e-08, "cross_section_cm²": {"150 K": 3e-15, "450 K": 2.1e-15}, "its_activation_energy_near_300_K_eV": -0.01}}, "hole_capture": {"reaction": "C_Si–Li_i(-1) + h⁺ → C_Si–Li_i(0)", "centre": "attractive", "energy_released_eV": {"HSE06": 5.87, "DD-r²SCAN": 7.7, "HISS": 6.71, "r²SCAN": 4.88}, "barrier_rests_on_an_extended_curve_in": "DD-r²SCAN", "barrier_on_the_curves_eV": {"HSE06": "not found, as too few points count", "DD-r²SCAN": "over 2.5", "HISS": "not found, as too few points count"}, "Marcus's_barrier_eV": {"HSE06": 0.88, "DD-r²SCAN": 1.81, "HISS": 1.17, "r²SCAN": 0.54}, "emitted_light_eV": {"HSE06": 2.7, "DD-r²SCAN": 4.25, "HISS": 3.24, "r²SCAN": 2.08}, "its_width_at_0_K_eV": {"HSE06": 0.6, "DD-r²SCAN": 0.6, "HISS": 0.61, "r²SCAN": 0.57}, "absorbed_light_that_frees_the_carrier_eV": {"DD-r²SCAN": 10.3}, "doubts_on_the_cross_section": "An attractive centre often captures much faster through its hydrogen-like states.", "direct_multiphonon_cross_section_at_300_K_cm²": {"DD-r²SCAN": "under 1e-24", "r²SCAN": 7.1e-21}, "in_HSE06": {"coupling_eV_per_u½Å": 0.013, "coupling_taken_at": "C_Si–Li_i(0)", "Sommerfeld_factor_at_300_K": 63.0}}, "agreement_between_methods": {"the_level_lies": {"in the gap's upper half": "HSE06, DD-r²SCAN, HISS and r²SCAN"}, "the_lower_barrier_on_the_curves_is": {"the electron's": "DD-r²SCAN and r²SCAN"}, "the_electron's_capture_is": {"not inverted": "HSE06, HISS and r²SCAN", "inverted": "DD-r²SCAN"}, "the_hole's_capture_is": {"inverted": "HSE06, DD-r²SCAN, HISS and r²SCAN"}, "range_of_λ_among_the_hybrids_as_percent_of_its_mean": 9}, "atoms_in_HSE06": {"orbital_that_takes_the_carrier": "By Löwdin's projections at x = 0.5 and one k-point, which can make like atoms differ, it has 62% on C1 (mostly p), 12% on O3 (mostly p), 9% on O1 (mostly p) and 8% on O2 (mostly p), and 0% on the half of the atoms that is furthest from the defect.", "bonds_and_near_distances_that_change_most_Å_from_0_to_-1": ["O3–C1 1.400 → 2.626", "O3–Li1 1.979 → 1.731", "O6–Li1 2.262 → 2.479", "O5–Li1 2.178 → 2.345", "Si1–O3 1.655 → 1.546", "O7–Si1 1.601 → 1.651"], "columns": "atom | place at x = 0, in Å from the defect's middle | move to x = 1, in Å | moments at x = 0 and 1, in μB | Bader charges likewise", "nearest_atoms": ["Li1 | 1.00 -1.28 -0.14 | -0.15 0.11 -0.03 | 0.01 0.00 | 0.90 0.90", "C1 | -0.94 0.79 0.29 | -0.17 0.65 -0.06 | 0.56 0.00 | 1.80 1.24", "O1 | -0.13 1.59 0.95 | 0.22 0.28 -0.46 | 0.12 0.00 | -1.47 -1.48", "O2 | -1.12 1.06 -1.02 | -0.03 0.20 -0.08 | 0.11 0.00 | -1.41 -1.45", "O3 | -0.71 -0.57 0.56 | -0.08 -0.60 -0.18 | 0.09 0.00 | -1.43 -1.63", "O4 | 1.74 0.13 -0.73 | 0.18 -0.06 0.06 | 0.00 0.00 | -1.65 -1.64", "O5 | 1.30 -3.17 -1.17 | 0.01 -0.06 -0.02 | 0.00 0.00 | -1.69 -1.69", "O6 | 2.50 -2.58 0.95 | 0.06 -0.01 -0.01 | 0.00 0.00 | -1.69 -1.69", "Si1 | -1.57 -1.44 1.67 | -0.03 -0.16 -0.05 | 0.02 0.00 | 3.34 3.32", "O7 | -2.42 -2.57 0.93 | -0.16 -0.29 0.28 | 0.00 0.00 | -1.68 -1.68"]}, "curves_in_HSE06": {"columns": "x | Q in u½Å | the cell's energy in eV above its own minimum, of C_Si–Li_i(0) | of C_Si–Li_i(-1). Brackets mark a point that the curve leaves out, as one charge's electrons are changing their state there or before it, and a dash one that wasn't obtained.", "points": ["-0.26 | -1.55 | 2.666 | 5.476", "-0.21 | -1.23 | 1.443 | 4.125", "-0.15 | -0.87 | 0.608 | 3.117", "-0.12 | -0.75 | 0.421 | 2.865", "0.00 | 0.00 | 0.000 | 2.004", "0.17 | 1.00 | 0.324 | 1.609", "0.33 | 2.00 | 0.845 | 1.225", "0.50 | 3.00 | 1.338 | 0.760", "0.67 | 4.00 | 1.813 | 0.360", "0.83 | 5.00 | 2.301 | 0.095", "1.00 | 6.01 | 2.837 | 0.000", "1.21 | 7.24 | 3.594 | 0.164", "1.39 | 8.33 | 4.406 | 0.620", "1.57 | 9.43 | (5.432) | 1.413", "1.76 | 10.57 | – | 2.608"]}, "host_crystal": {"primitive_cell_Å": ["4.9192 0.0000 0.0000", "-2.4596 4.2602 0.0000", "0.0000 0.0000 5.4160"], "supercell_matrix": [[-2, 1, 0], [-2, -3, 0], [2, 1, 2]], "nearest_image_Å": 13, "means_over_directions_in_r²SCAN": {"optical_permittivity": 2.4, "static_permittivity": 4.5, "mean_longitudinal_optical_phonon_meV": 124}, "masses_of_one_band_and_valley_in_HSE06": {"electron": {"density_of_states": 0.49, "harmonic_mean": 0.49}, "hole": {"density_of_states": 4.2, "harmonic_mean": 3.0}}}, "notes_on_the_results": {"notes_with_values_in_HSE06_unless_they_name_another_method": ["In C_Si–Li_i(0), C has left its site.", "In C_Si–Li_i(-1), C has left its site.", "In HSE06, DD-r²SCAN, HISS and r²SCAN an atom moves by over 0.6 Å, so one straight vibration describes the change only roughly.", "A level that involves a strongly relaxed state can depend on the cell. "]}, "run_times": ["HSE06 relaxation and search for lower electronic states in our DFT code, 3 runs (145 atoms): 25 to 33 s each on one H100.", "HSE06 in our DFT code: both charges' relaxations, the points of both curves, and the searches for lower electronic states (145 atoms): 186 s on one H100.", "HSE06 relaxation of the perfect supercell, and band edges in the primitive cell, in our DFT code (144 atoms): 15 s on one H200.", "HSE06 electron–phonon couplings with the band edges in our DFT code (145 atoms): 109 s on one H100.", "DD-r²SCAN in our DFT code: both charges' relaxations, the points of both curves, and the searches for lower electronic states (145 atoms): 244 s on one H100.", "DD-r²SCAN relaxation of the perfect supercell, and band edges in the primitive cell, in our DFT code (144 atoms): 14 s on one H200.", "HISS in our DFT code: both charges' relaxations, the points of both curves, and the searches for lower electronic states (145 atoms): 256 s on one H100.", "HISS relaxation of the perfect supercell, and band edges in the primitive cell, in our DFT code (144 atoms): 24 s on one H200.", "r²SCAN in our DFT code: both charges' relaxations, the points of both curves, and the searches for lower electronic states (145 atoms): 644 s on 32 vCPUs (Intel Xeon 6975P-C).", "r²SCAN relaxation of the perfect supercell, and band edges in the primitive cell, in our DFT code (144 atoms): 10 s on 32 vCPUs (AMD EPYC)."]}